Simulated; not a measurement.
{"formula": "La2SnBr8", "space_group": "C2/m", "property": "orbital make-up of the electronic states", "method": {"name": "r²SCAN+rVV10, with Löwdin's projections of the states", "program": "our DFT code", "known_error": "In our tests on 61 crystals, our DFT code and VASP agreed within 0.05 eV on a centre and 1 point on a share nine times in ten, but another choice of orbitals often changes a share by 10 to 60% of itself, and typically moves a centre by 0.1 eV, or by 0.3 for an early metal's d and 0.7 for a metal's p."}, "notes": ["Our DFT code projects the states on free atoms' orbitals, made orthogonal by Löwdin's method, and our own script averages over energy, so counts and shares are approximate.", "A shell's centre is the mean energy of the middle 80% of its filled states, over all its element's atoms, and its marks are the means around their 10% and 90% points. Its count includes its share of the bonds, so a formally empty shell has one too.", "Energies are from the valence-band top, and states are counted down to −12 eV, or −17 for La 5d, Sn 5s, Sn 5p and Br 4p. A shell may have gaps between its marks, so its centre is a mean and needn't be a level. Weight in a distant band can pull a mark far out, and the centre too.", "The shares of the highest filled and the lowest empty state are means over any states that are degenerate with them. Those within 0.3 eV can differ, since a flatter band nearby can outweigh that state.", "The rest of the states lies in shells that aren't named, such as most elements' outer s, or in no orbital, as between the atoms. Most metals' empty p shells aren't projected on, so their neighbours' counts and shares take in part of that weight.", "The d shell of La is wide enough to take in part of the neighbours' states, so its weight in the filled states can be too high.", "The f shell of La is empty in the free atom, so its count is mixed in from other states, and its weight in the filled states depends much on the projection.", "r²SCAN puts the empty f levels of La too low, so their share of the lowest empty states can be too high.", "These states are calculated without spin–orbit coupling, which would split Br 4p and Sn 5p.", "The remaining notes are on the crystal's structure and ground state.", "The gap of a halide in r²SCAN+rVV10 is typically 25 to 35% too narrow, by our tests."], "values": {"filled_shells": {"La 5d": {"electrons_per_atom": 1.6, "centre_eV": null, "lower_mark_eV": null, "upper_mark_eV": -1.8}, "La 4f": {"electrons_per_atom": 0.2, "centre_eV": -1.92, "lower_mark_eV": -3.0, "upper_mark_eV": -0.9}, "Sn 5s": {"electrons_per_atom": 2.0, "centre_eV": -4.81, "lower_mark_eV": -6.9, "upper_mark_eV": -0.1}, "Sn 5p": {"electrons_per_atom": 1.4, "centre_eV": null, "lower_mark_eV": null, "upper_mark_eV": -1.9}, "Br 4p": {"electrons_per_atom": 5.3, "centre_eV": -2.35, "lower_mark_eV": -3.7, "upper_mark_eV": -1.2}}, "shares_within_0.3_eV_of_the_valence_band_top_percent": {"Br 4p": 71, "Sn 5s": 25, "La 5d": 1, "La 4f": 1, "the rest": 2}, "shares_within_0.3_eV_of_the_conduction_band_bottom_percent": {"La 4f": 86, "La 5d": 8, "Sn 5p": 3, "Br 4p": 1, "the rest": 2}, "shares_of_the_highest_filled_state_percent": {"Br 4p": 70, "Sn 5s": 27, "La 4f": 2, "the rest": 1}, "shares_of_the_lowest_empty_state_percent": {"La 5d": 44, "Sn 5p": 27, "La 4f": 15, "Br 4p": 7, "the rest": 7}}, "structure": {"cell": {"a": 21.644, "b": 4.271, "c": 7.728, "beta": 90.85}, "sites": [["La", "4i", 0.3395, 0, 0.6716], ["Sn", "2a", 0, 0, 0], ["Br", "4i", 0.1084, 0, 0.5445], ["Br", "4i", 0.1385, 0, 0.0383], ["Br", "4i", 0.264, 0, 0.3126], ["Br", "4i", 0.4824, 0, 0.7404]], "relaxed_in": "r²SCAN+rVV10", "starting_structure": "a calculated one from the Alexandria database"}, "ground_state": {"method": "r²SCAN+rVV10", "program": "our DFT code", "energy_above_hull_meV_per_atom": 45, "magnetic_order": "none"}, "notes_on_the_results": {"notes": ["Part of La 5d lies far down, among the s bands, which pull its lower mark down to −13.8 eV, and can pull its centre too, which comes out at −3.85 eV, so neither is given as a value.", "Part of Sn 5p lies far down, among the s bands, which pull its lower mark down to −14.3 eV, and can pull its centre too, which comes out at −4.28 eV, so neither is given as a value."]}, "run_times": {"this_property": ["Our DFT code, r²SCAN+rVV10 single point with density of states (11 atoms, 144 k-points, 1,183-point k-mesh for the density of states): 83 s on 16 vCPUs (Intel Xeon)."]}}